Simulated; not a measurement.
{"formula": "CaPbMn2F8", "space_group": "Cmmm", "property": "effective masses", "method": {"name": "r²SCAN+U without spin–orbit coupling or phonons, as the bare bands' conductivity masses, averaged over each edge's carriers at 300 K", "program": "The DFT code and BoltzTraP2 26.3.1"}, "notes": ["A carrier's mass is the harmonic mean over directions.", "The distance to the next band is the least at one k-point, among the states within 0.1 eV of the edge.", "Spin–orbit coupling on its heavy atoms can change the masses markedly.", "The moments are held in their order, which a real crystal may have lost at 300 K. Another order, even of nearly the same energy, can halve or double a heavy mass.", "These masses can depend strongly on the U, and with the same U two codes differed by a quarter in one of our tests. Real carriers in such a crystal may hop as small polarons, which are left out.", "The remaining notes are on the crystal's structure and ground state.", "In our tests on five chlorides and bromides, the gap in r²SCAN with a U was up to 1.5 eV too narrow. We have tested no fluoride, whose gap may be several eV too narrow.", "With spin–orbit coupling a gap in r²SCAN+U is usually too narrow, so it needn't be nearer the real one than the gap without.", "r²SCAN+U can choose the wrong magnetic order, or give one to a crystal that really has none."], "caution": "Some of these results are doubtful; see the notes after them.", "values": {"electron_mass_mₑ": 1.1, "electron_masses_by_direction_mₑ": {"along b": 0.92, "along a": 1.0, "along c": 1.8}, "electron_density_of_states_mass_mₑ": 1.8, "effective_density_of_conduction_states_at_300_K_per_cm3": 6e+19, "distance_to_the_next_conduction_band_of_its_spin_eV": 0.03, "hole_mass_mₑ": 16, "hole_masses_by_direction_mₑ": {"along c": 14, "along a": 15, "along b": 21}, "hole_density_of_states_mass_mₑ": 14, "effective_density_of_valence_states_at_300_K_per_cm3": 1.3e+21, "distance_to_the_next_valence_band_of_its_spin_eV": 0.0}, "structure": {"cell": {"a": 7.226, "b": 7.324, "c": 7.028}, "sites": [["Ca", "2a", 0, 0, 0], ["Pb", "2d", 0, 0, 0.5], ["Mn", "4l", 0, 0.5, 0.2426], ["F", "4i", 0, 0.3128, 0], ["F", "4j", 0, 0.3287, 0.5], ["F", "8o", 0.2129, 0, 0.2317]], "relaxed_in": "r²SCAN+U (U = 1.7 eV on Mn)", "starting_structure": "a calculated one from the Alexandria database"}, "ground_state": {"method": "r²SCAN+U", "program": "dft", "energy_above_hull_meV_per_atom": 69, "magnetic_order": "antiferromagnetic"}, "notes_on_the_results": {"notes": ["The magnetic cell is twice as large as the crystal's primitive cell. That folds the bands, so the next band can be the same one, brought from another wavevector."], "on_the_method": {"known_error": "We have no test on magnets or on bands as narrow as its holes', whose masses depend strongly on the functional and the U, and whose real carriers often hop as small polarons."}}, "run_times": {"this_property": ["r²SCAN+U single point with band energies, 6 runs (24 atoms, 5×5×5 k-mesh, spin-polarised): from 20 s (bands at 1 k-point) to 2.0 min (bands at 180 k-points) on 16 vCPUs, summing to 6.3 min.", "BoltzTraP2, band interpolation and Boltzmann transport (24 atoms, 10 bands, 376 irreducible k-points): 5 s on 4 vCPUs (AMD EPYC).", "Together these used 1.7 vCPU-hours."]}}